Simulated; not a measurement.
{"material": "GaN with Sc on 4.17% of the cation sites, stress-free", "series": ["GaN with 2 X on cation sites, in a cell of 48 formula units, stress-free: the element X changes", "GaN with n Sc on cation sites, in a cell of 48 formula units, stress-free: the number n changes"], "method": "Plane-wave PAW DFT in our DFT code, with static nuclei, in a neutral periodic cell of 48 formula units, Ga46Sc2N48. Structures were searched with the learned potential PET-MAD, which also proposed the steps, and relaxed on r²SCAN+rVV10's forces at the k-point (¼, ¼, ¼). Values in r²SCAN, PBEsol and LDA are each relaxed again in that functional, on its own lattice, and HSE06's are single points on the r²SCAN+rVV10 structures. Energies, gaps and charges are taken on four k-points that include Γ, after a search for lower electronic states, which also tries spin in the main method, and in the others if the gap is narrow. A gap is between the last filled and the first empty level there, a defect's included. The smooth cutoff is centred at 570 eV, or 510 eV in HSE06. The cell's size and c/a are free, and it keeps its hexagonal or cubic shape. The cations are in one fixed quasi-random arrangement. Coordinations are Hoppe's effective ones, with their weighted bond lengths. The layered structure is the wurtzite's own cell, relaxed with each column's mean buckling held at zero, so it needn't be a minimum. Rock salt and zinc blende have a quasi-random arrangement of their own. Two cells' levels are lined up by the mean electrostatic potential at their N atoms. There is no vibrational, surface or interface energy.", "known_errors": ["The checks against measurements give mean differences, for r²SCAN+rVV10 unless another method is named. Our marks were set beforehand. A value's is in brackets, and changes between compositions or stresses have to be within 50% of their size, with 80% going the right way.", "The lattice constant a, against AlScN and GaScN films: 0.8% off on 13 values (mark 1%); the changes are 31% off; 9 of 9 go the right way. This met our marks.", "The ratio c/a, against AlScN, AlBN, GaScN and ZnMgO films: 0.9% off on 20 values (mark 1.5%); the changes are 33% off; 12 of 12 go the right way. This met our marks.", "The HSE06 gap, against AlScN, AlBN, AlYN and ZnMgO films: 12% off on 13 values (mark 10%); the changes are 39% off; 7 of 8 go the right way. This missed our marks.", "The dopant's share past which rock salt is lower than wurtzite, against where it first appears in films: 33% off on 4 values (mark 25%). This missed our marks. It's 49% against 35 to 40% in AlScN, 37% against 58% in ZnMgO, and 19% against 30% in AlCrN.", "Other dopants weren't checked, nor the effects of vacancies or strain.", "VASP's r²SCAN+rVV10 differs by 1% on 7 energies (of 339 meV per formula unit on average).", "In undoped crystals, on 33 energies (of 350 meV per formula unit on average), the differences from the RPA are 3% for r²SCAN+rVV10, 5% for r²SCAN, 9% for PBEsol, 6% for LDA and 4% for HSE06.", "A doped cell's stress-free phases are searched twice, the second time harder. So a lower form may remain.", "Another quasi-random arrangement of the dopants changed 36 energies between phases by 5% on average, and 27 meV per formula unit at most."], "doubts": ["Some of these results are doubtful; see the notes after them."], "energy_over_the_wurtzite_phase_meV_per_formula_unit": {"layered hexagonal (held flat)": {"r²SCAN+rVV10": 450.7, "r²SCAN": 457.2, "PBEsol": 428.9, "LDA": 445.0, "HSE06": 452.2, "methods_agree_on_the_sign": "yes"}, "rock salt": {"r²SCAN+rVV10": 812.3, "r²SCAN": 868.3, "PBEsol": 781.7, "LDA": 797.4, "HSE06": 877.1, "methods_agree_on_the_sign": "yes"}, "zinc blende": {"r²SCAN+rVV10": 18.2, "r²SCAN": 18.5, "PBEsol": 15.8, "LDA": 15.0, "HSE06": 23.4, "methods_agree_on_the_sign": "yes"}}, "lowest_of_these": {"r²SCAN+rVV10": "wurtzite", "r²SCAN": "wurtzite", "PBEsol": "wurtzite", "LDA": "wurtzite", "HSE06": "wurtzite"}, "changes": {"from": "GaN, stress-free", "the layered hexagonal (held flat) phase's energy over the wurtzite phase's, in meV per formula unit": {"r²SCAN+rVV10": -39.5, "r²SCAN": -38.2, "PBEsol": -39.2, "LDA": -42.0, "HSE06": -37.5, "methods_agree_on_the_sign": "yes"}, "the rock salt phase's energy over the wurtzite phase's, in meV per formula unit": {"r²SCAN+rVV10": -79.0, "r²SCAN": -78.8, "PBEsol": -78.8, "LDA": -83.2, "HSE06": -78.0, "methods_agree_on_the_sign": "yes"}, "the zinc blende phase's energy over the wurtzite phase's, in meV per formula unit": {"r²SCAN+rVV10": 4.5, "r²SCAN": 4.5, "PBEsol": 4.2, "LDA": 4.2, "HSE06": 4.5, "methods_agree_on_the_sign": "yes"}, "the wurtzite phase's gap, in eV": {"r²SCAN+rVV10": 0.11, "r²SCAN": 0.12, "PBEsol": 0.12, "LDA": 0.11, "HSE06": 0.1, "methods_agree_on_the_sign": "yes"}, "the wurtzite phase's last filled and first empty levels, in eV": {"HSE06": [-0.14, -0.03]}}, "phases": {"wurtzite": {"search": "PET-MAD relaxed 51 starts, of which 51 kept this phase, and r²SCAN+rVV10 refined 2.", "r²SCAN+rVV10": {"a_A": 3.19, "c_A": 5.183, "c_over_a": 1.625, "mean_u": 0.3774, "least_and_most_buckling_of_a_column_A": [0.57, 0.65], "volume_per_cation_site_A3": 22.85, "by_element": {"Ga": {"coordination": 4.0, "bond_A": 1.946, "bader_charge_e": 1.67}, "Sc": {"coordination": 4.0, "bond_A": 2.059, "bader_charge_e": 1.9}, "N": {"coordination": 4.0, "bond_A": 1.949, "bader_charge_e": -1.67}}}, "r²SCAN": {"a_A": 3.198, "c_A": 5.194}, "PBEsol": {"a_A": 3.196, "c_A": 5.194}, "LDA": {"a_A": 3.166, "c_A": 5.148}, "gap_eV": {"r²SCAN+rVV10": 2.48, "r²SCAN": 2.48, "PBEsol": 2.01, "LDA": 2.24, "HSE06": 3.36}}, "layered hexagonal (held flat)": {"r²SCAN+rVV10": {"a_A": 3.32, "c_A": 4.68, "c_over_a": 1.41, "mean_u": 0.5, "least_and_most_buckling_of_a_column_A": [0.0, 0.0], "volume_per_cation_site_A3": 22.33, "by_element": {"Ga": {"coordination": 3.5, "bond_A": 1.942, "bader_charge_e": 1.71}, "Sc": {"coordination": 4.4, "bond_A": 2.094, "bader_charge_e": 1.9}, "N": {"coordination": 3.6, "bond_A": 1.947, "bader_charge_e": -1.71}}}, "r²SCAN": {"a_A": 3.32, "c_A": 4.723}, "PBEsol": {"a_A": 3.325, "c_A": 4.696}, "LDA": {"a_A": 3.297, "c_A": 4.645}, "gap_eV": {"r²SCAN+rVV10": 1.94, "r²SCAN": 1.9, "PBEsol": 1.45, "LDA": 1.72, "HSE06": 2.76}, "last_filled_and_first_empty_levels'_shifts_from_the_wurtzite_phase_eV": {"HSE06": [0.59, -0.01]}}, "rock salt": {"search": "PET-MAD relaxed 51 starts, of which 51 kept this phase, and r²SCAN+rVV10 refined 2.", "r²SCAN+rVV10": {"a_A": 4.223, "volume_per_cation_site_A3": 18.83, "by_element": {"Ga": {"coordination": 6.0, "bond_A": 2.108, "bader_charge_e": 1.76}, "Sc": {"coordination": 6.0, "bond_A": 2.183, "bader_charge_e": 1.94}, "N": {"coordination": 6.0, "bond_A": 2.11, "bader_charge_e": -1.76}}}, "r²SCAN": {"a_A": 4.232}, "PBEsol": {"a_A": 4.233}, "LDA": {"a_A": 4.195}, "gap_eV": {"r²SCAN+rVV10": 1.18, "r²SCAN": 1.15, "PBEsol": 0.55, "LDA": 0.59, "HSE06": 1.94}, "last_filled_and_first_empty_levels'_shifts_from_the_wurtzite_phase_eV": {"HSE06": [0.26, -1.17]}}, "zinc blende": {"search": "PET-MAD relaxed 51 starts, of which 51 kept this phase, and r²SCAN+rVV10 refined 2.", "r²SCAN+rVV10": {"a_A": 4.505, "volume_per_cation_site_A3": 22.86, "by_element": {"Ga": {"coordination": 4.0, "bond_A": 1.946, "bader_charge_e": 1.65}, "Sc": {"coordination": 4.0, "bond_A": 2.057, "bader_charge_e": 1.89}, "N": {"coordination": 4.0, "bond_A": 1.95, "bader_charge_e": -1.66}}}, "r²SCAN": {"a_A": 4.515}, "PBEsol": {"a_A": 4.513}, "LDA": {"a_A": 4.471}, "gap_eV": {"r²SCAN+rVV10": 2.31, "r²SCAN": 2.3, "PBEsol": 1.84, "LDA": 2.08, "HSE06": 3.17}, "last_filled_and_first_empty_levels'_shifts_from_the_wurtzite_phase_eV": {"HSE06": [0.01, -0.18]}}}, "r²SCAN+rVV10_structure_of_the_wurtzite_phase": {"cell_A": [[9.571, 0.0, 0.0], [0.0, 11.052, 0.0], [0.0, 0.0, 10.367]], "fractional_positions": {"Ga": "0.9999 0.0007 0.0000; 0.1660 0.2509 0.9998; 0.0013 0.1671 0.2504; 0.1662 0.4177 0.2501; 0.9985 0.9996 0.5002; 0.1657 0.2535 0.5002; 0.0003 0.1667 0.7498; 0.1665 0.4172 0.7501; 0.9998 0.4999 0.0001; 0.1665 0.7490 0.0001; 0.0014 0.6668 0.2502; 0.1639 0.9150 0.2480; 0.9986 0.4996 0.5002; 0.1643 0.7477 0.5000; 0.0002 0.6662 0.7501; 0.1661 0.9161 0.7524; 0.3329 0.0004 0.0012; 0.5003 0.2500 0.0000; 0.3319 0.1699 0.2485; 0.4994 0.4141 0.2500; 0.5009 0.2528 0.5001; 0.3331 0.1674 0.7521; 0.4994 0.4165 0.7502; 0.3333 0.4999 0.0002; 0.4974 0.7507 0.9981; 0.3313 0.6670 0.2503; 0.5003 0.9175 0.2480; 0.3334 0.5002 0.4997; 0.5019 0.7480 0.5023; 0.3327 0.6663 0.7496; 0.5004 0.9171 0.7522; 0.6673 0.0005 0.0001; 0.8338 0.2493 0.0001; 0.6666 0.1664 0.2500; 0.8342 0.4133 0.2499; 0.6686 0.9995 0.4999; 0.8335 0.2490 0.5001; 0.6666 0.1667 0.7499; 0.8340 0.4157 0.7503; 0.6669 0.4970 0.9983; 0.8360 0.7516 0.9984; 0.8357 0.9193 0.2501; 0.6681 0.4989 0.5027; 0.8340 0.7505 0.5022; 0.6671 0.6664 0.7514; 0.8335 0.9174 0.7501", "Sc": "0.3332 0.0004 0.4961; 0.6669 0.6664 0.2465", "N": "0.0009 0.0022 0.1877; 0.1655 0.2520 0.1877; 0.0007 0.1667 0.4390; 0.1655 0.4190 0.4384; 0.0005 0.0001 0.6888; 0.1667 0.2506 0.6888; 0.0003 0.1668 0.9379; 0.1665 0.4172 0.9385; 0.9991 0.5000 0.1886; 0.1664 0.7487 0.1879; 0.9981 0.6651 0.4388; 0.1570 0.9111 0.4349; 0.9997 0.4998 0.6885; 0.1664 0.7499 0.6886; 0.0004 0.6660 0.9378; 0.1662 0.9161 0.9407; 0.3316 0.0016 0.1917; 0.5000 0.2486 0.1879; 0.3330 0.1776 0.4354; 0.5012 0.4186 0.4387; 0.3330 0.0002 0.6959; 0.4999 0.2500 0.6887; 0.3328 0.1673 0.9404; 0.4989 0.4162 0.9379; 0.3338 0.4999 0.1889; 0.4902 0.7542 0.1843; 0.3334 0.6670 0.4392; 0.5096 0.9111 0.4352; 0.3333 0.4998 0.6880; 0.5000 0.7501 0.6910; 0.3323 0.6659 0.9374; 0.5002 0.9177 0.9400; 0.6676 0.0003 0.1881; 0.8344 0.2477 0.1885; 0.6662 0.1666 0.4387; 0.8333 0.4151 0.4387; 0.6666 0.0001 0.6886; 0.8334 0.2494 0.6884; 0.6667 0.1669 0.9383; 0.8344 0.4156 0.9381; 0.6670 0.4894 0.1850; 0.8430 0.7558 0.1853; 0.6685 0.6649 0.4464; 0.8336 0.9168 0.4387; 0.6670 0.4992 0.6911; 0.8338 0.7504 0.6906; 0.6669 0.6664 0.9417; 0.8335 0.9179 0.9378"}}, "notes_on_the_results": {"doubts": ["The single point of the wurtzite phase gave no value in VASP.", "The single point of the layered phase gave no value in VASP.", "The single point of the rock salt phase gave no value in VASP.", "The single point of the zinc blende phase gave no value in VASP."]}, "run_times": ["one phase's search with PET-MAD, and its r²SCAN+rVV10 relaxations in our DFT code, 3 runs (96 atoms): 118 to 123 s each on 4 vCPUs (AMD EPYC).", "one phase's search with PET-MAD, and its r²SCAN+rVV10 relaxations in our DFT code, 3 runs (96 atoms): 125 to 150 s each on 8 vCPUs (AMD EPYC).", "one route's r²SCAN+rVV10 relaxations and elastic bands in our DFT code, with starts and steps from PET-MAD (96 atoms): 808 s on 4 vCPUs (AMD EPYC).", "r²SCAN+rVV10 single points in our DFT code, with a search for lower electronic states and Bader charges (96 atoms): 287 s on 16 vCPUs (AMD EPYC).", "the phases, bands and saddle relaxed again in r²SCAN, in our DFT code, with steps from PET-MAD (96 atoms): 307 s on 16 vCPUs (AMD EPYC).", "r²SCAN single points in our DFT code, with a search for lower electronic states (96 atoms): 345 s on 8 vCPUs (AMD EPYC).", "the phases, bands and saddle relaxed again in PBEsol, in our DFT code, with steps from PET-MAD (96 atoms): 233 s on 16 vCPUs (AMD EPYC).", "PBEsol single points in our DFT code, with a search for lower electronic states (96 atoms): 151 s on 8 vCPUs (AMD EPYC).", "the phases, bands and saddle relaxed again in LDA, in our DFT code, with steps from PET-MAD (96 atoms): 178 s on 16 vCPUs (AMD EPYC).", "LDA single points in our DFT code, with a search for lower electronic states (96 atoms): 117 s on 8 vCPUs (AMD EPYC).", "HSE06 single points in our DFT code, with a search for lower electronic states (96 atoms): 60 s on one H200."]}